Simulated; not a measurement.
{"formula": "CdS", "space_group": "P6_3mc", "property": "relaxed structure and ground state", "method": {"name": "SCAN", "program": "VASP 6.6.1", "in_general": "The crystal is relaxed with density functional theory in VASP, a plane-wave PAW code, using SCAN, a meta-GGA functional, with spin. DFT starts from a learned potential's guess (PET-MAD or PET-OMat) where that lies near the starting structure, and from the starting structure too where the guess goes far. A few collinear magnetic orders are tried wherever a moment survives, and the relaxation keeps the starting symmetry unless such an order lowers it. All this is at 0 K, for perfectly ordered crystals, without zero-point energy, spin–orbit coupling, a Hubbard U or long-range dispersion forces. VASP gives the energies, forces and stresses, and our own optimiser moves the atoms and the cell, with the stress corrected for the finite cutoff."}, "values": {"volume_Å3_per_atom": 25.15, "density_g_per_cm3": 4.77, "formation_energy_eV_per_atom": -0.785, "band_gap_eV": 1.57, "least_direct_gap_eV": 1.57, "magnetic_order": "none"}, "structure": {"cell": {"a": 4.151, "c": 6.741}, "sites": [["Cd", "2b", "1/3", "2/3", 0], ["S", "2b", "1/3", "2/3", 0.3769]], "relaxed_in": "SCAN", "starting_structure": "a measured one from the Crystallography Open Database", "before_relaxation": {"space_group": "P6_3mc", "cell": {"a": 4.15, "c": 6.737}, "sites": [["Cd", "2b", "1/3", "2/3", 0], ["S", "2b", "1/3", "2/3", 0.375]]}}, "measured": ["Measured at an unlisted temperature: a = 4.150 Å and c = 6.737 Å (Ulrich and Zachariasen, Zeitschrift für Kristallographie, 1925; COD 1011054). Cells that old were often given in kX units, and so may be 0.2% too short. The relaxed volume is 0.1% larger. In the measured cell, the relaxed fractional coordinates put every atom within 0.01 Å of its measured place."], "notes_on_the_results": {"notes": ["Relaxed CdS: space group P6_3mc, 4 atoms in the primitive cell, 25.15 Å³ per atom, 4.77 g/cm³", "Neighbours: Cd has 4 S at 2.54 Å [CdS₄ tetrahedron]. S has 4 Cd at 2.54 Å.", "Formation energy: −0.785 eV per atom, from hcp Cd (space group P6_3/mmc) and orthorhombic S₈ (space group Fddd).", "Magnetism: no moments survive from a start with parallel spins.", "Band gap (SCAN): 1.57 eV, direct, at Γ."]}, "run_times": {"this_calculation": ["VASP, SCAN single point, 2 runs (4 atoms): 44 s (75 k-points, spin-polarised, light settings) and 98 s (245 k-points) on 4 vCPUs (AMD EPYC).", "The learned potential PET-OMat, finite-difference Hessian to precondition DFT's relaxation (4 atoms): 8 s on 4 vCPUs (Intel Xeon).", "VASP, SCAN relaxation (4 atoms, 75 k-points, 3 steps): 1.8 min on 4 vCPUs (AMD EPYC).", "VASP, SCAN single point with band energies (4 atoms, 144 k-points, bands at 67 k-points): 3.0 min on 4 vCPUs (AMD EPYC).", "Together these used 29 vCPU-minutes."]}}